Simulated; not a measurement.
{"formula": "RhPt7Cu4", "space_group": "P-3m1", "property": "electric field gradients and quadrupole couplings", "method": {"name": "r²SCAN", "program": "dft", "known_error": "In our tests on 74 crystals, none a known magnet or with a U, 83 quadrupole couplings lay typically 10% from the measured ones, but small ones can be far off, and in four salts with nearly degenerate d orbitals Fe's Mössbauer splittings were mostly 1.6 to 3 times too large."}, "notes": ["Spin–orbit coupling is left out, which can move the gradients at and beside Pt. In our tests it moved some heavy elements' by next to nothing, and Bi's in Bi₂Se₃ by over half.", "The gradients are those of the magnetic state, whose order, uneven filling of the orbitals or slight distortion can give a site a gradient or an asymmetry that the structure's symmetry forbids.", "The remaining notes are on the crystal's structure and ground state.", "The magnetic orders were compared without spin–orbit coupling, which is strong on Rh, and can change which is lowest.", "r²SCAN can give a metal moments that are too large, or that the real one lacks, and can choose the wrong order."], "caution": "Some of these results are doubtful; see the notes after them.", "values": {"sites": null}, "structure": {"cell": {"a": 2.722, "c": 26.304}, "sites": [["Rh", "1a", 0, 0, 0], ["Pt", "1b", 0, 0, 0.5], ["Pt", "2c", 0, 0, 0.2468], ["Pt", "2d", "1/3", "2/3", 0.0863], ["Pt", "2d", "1/3", "2/3", 0.3391], ["Cu", "2d", "1/3", "2/3", 0.5809], ["Cu", "2d", "1/3", "2/3", 0.8332]], "relaxed_in": "r²SCAN", "starting_structure": "a calculated one from the Alexandria database"}, "ground_state": {"method": "r²SCAN", "program": "dft", "energy_above_hull_meV_per_atom": 31, "magnetic_order": "ferromagnetic"}, "notes_on_the_results": {"notes": ["The gradients are for atoms at rest. Vzz is the tensor's principal value of largest size, in 10²¹ V/m², and η its asymmetry. A site's number counts its element's sites in the structure's order. None is given as a value, since a gradient at Pt didn't settle.", "At Pt1, Vzz = +3.12 along c and η = 0. A coarser mesh of k-points changes it by 24%.", "The gradient at Pt2 didn't settle, since its Vzz of about −2.28 changes by 0.80 on a coarser mesh of k-points.", "At Pt3, Vzz = +0.55 along c and η = 0. A coarser mesh of k-points changes it by 9%.", "At Pt4, Vzz = −3.41 along c and η = 0. A coarser mesh of k-points changes it by 25%.", "By Löwdin's projections, Pt1's d orbitals hold 9.07 electrons, and dxy + dx²−y² − (dxz + dyz)/2 − dz² is −0.26, with z along the axis of Vzz; Pt3's d orbitals hold 8.97 electrons, and dxy + dx²−y² − (dxz + dyz)/2 − dz² is −0.16, with z along the axis of Vzz; Pt4's d orbitals hold 9.03 electrons, and dxy + dx²−y² − (dxz + dyz)/2 − dz² is −0.25, with z along the axis of Vzz. These counts move charge from anions to cations, so they compare only between sites with like neighbours, and to about 0.03 electron. A positive imbalance makes Vzz more positive, but uneven p orbitals, which aren't counted, often outweigh it.", "Vzz at other sites: Rh −1.78, Cu1 −2.08, Cu2 −2.09.", "At another element's site that isn't called unsure, a coarser mesh of k-points may change the gradient by up to a quarter, or by 0.04 × 10²¹ V/m² where it is small."]}, "run_times": {"this_property": ["r²SCAN single point with electric field gradients, 2 runs (12 atoms, spin-polarised, 800 eV cutoff): 68 s (648 k-points) and 3.1 min (1,152 k-points) on 16 vCPUs (AMD EPYC).", "r²SCAN single point (12 atoms, 800 k-points, spin-polarised): 37 s on 16 vCPUs (AMD EPYC).", "Together these used 77 vCPU-minutes."]}}